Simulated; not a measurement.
{"formula": "RbTlSiS3", "space_group": "C2/m", "property": "Bader charges", "method": {"name": "r²SCAN+rVV10, with Bader's analysis of the density", "program": "our DFT code", "known_error": "In our tests on over 100 crystals, our DFT code's and VASP's mean charges of an element differed by 0.01 e in the median, and by about 0.3 e at most, in perchlorates, where our DFT code's match a calculation with all the electrons."}, "notes": ["Sites are numbered by element in the order of the structure's list, and are given only where an element's atoms differ by 0.05 e or more.", "A Bader charge is not an oxidation state: in a salt it's usually smaller, and in an alloy it also counts how the atoms share the space.", "Our own script averages the atoms' charges, and gives any maximum of the density on a bond between two like atoms of a non-metal or metalloid to those atoms.", "The values leave out spin–orbit coupling.", "The remaining notes are on the crystal's structure and ground state.", "The gap in r²SCAN+rVV10 is typically 20 to 30% too narrow, by our tests."], "structure": {"cell": {"a": 12.859, "b": 6.722, "c": 9.374, "beta": 124.88}, "sites": [["Rb", "4i", 0.2045, 0, 0.8216], ["Tl", "4i", 0.3998, 0, 0.6099], ["Si", "4i", 0.1134, 0, 0.1813], ["S", "4g", 0, 0.24, 0], ["S", "4i", 0.1102, 0, 0.4008], ["S", "4i", 0.2957, 0, 0.237]], "relaxed_in": "r²SCAN+rVV10", "starting_structure": "a calculated one from the Open Quantum Materials Database"}, "values": {"mean_charges_e": {"Rb": 0.84, "Tl": 0.61, "Si": 2.68, "S": -1.37}, "charges_of_unlike_sites_e": {"S1": -1.43, "S2": -1.34, "S3": -1.36}, "mean_basin_volumes_Å3": {"Rb": 28.1, "Tl": 31.5, "Si": 5.8, "S": 33.6}}, "ground_state": {"method": "r²SCAN+rVV10", "program": "our DFT code", "energy_above_hull_meV_per_atom": 0, "magnetic_order": "none"}, "notes_on_the_results": {"notes": ["The remaining notes are on the crystal's structure and ground state.", "The crystal's relaxation began in space group P-1 with 12 atoms in the primitive cell, and ended within 0.03 Å of the higher symmetry of space group C2/m."]}, "run_times": {"this_property": ["Our DFT code, r²SCAN+rVV10 single point with Bader charges (12 atoms, 120 k-points): 22 s on 16 vCPUs (Intel Xeon)."]}}